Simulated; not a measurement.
{"formula": "C5H9N3", "space_group": "P2_1/c", "property": "relaxed structure and formation energy", "method": {"name": "r²SCAN+rVV10", "program": "dft", "known_error": "On molecular and organic crystals with hydrogen in our tests, none with a Hubbard U, it put 14 formation energies 0.1 eV per atom below their measured enthalpies, and made volumes 5% too small, on average. Its competing phases and elements may have used any of our builds. Put on one zero, their energies agreed within 0.13 meV per atom in nine of ten, but about one magnetic run in fifty ended in another state."}, "notes": ["The hull is built from a list of measured and predicted phases of these elements, in the same method. Most of those were relaxed by a learned potential and then loosely by DFT, which in a few left the potential's cell as it was.", "The formation energy leaves out zero-point energy, which matters with so much hydrogen, and in our tests those of compounds rich in N–H bonds lay 0.06 to 0.19 eV per atom below their measured enthalpies.", "The cohesive energy is relative to free atoms, and not to free molecules.", "An organic compound can lie far above the hull and still keep, since its bonds change only over high barriers.", "The groups are judged by their atoms' distances, and leave out bonds to metals.", "A label such as C1 counts that element's sites, in the structure's order.", "The formation energy is relative to graphite, H₂ molecules and N₂ molecules.", "In a crystal of molecules, the gap in r²SCAN+rVV10 was typically 35 to 45% narrower than by G₀W₀ in our tests."], "structure": {"cell": {"a": 6.93, "b": 10.119, "c": 7.235, "beta": 100.66}, "sites": [["C", "4e", 0.0424, 0.0938, 0.284], ["C", "4e", 0.059, 0.2464, 0.2888], ["C", "4e", 0.3541, 0.1469, 0.3638], ["C", "4e", 0.3863, 0.127, 0.8712], ["C", "4e", 0.4097, 0.6921, 0.5691], ["H", "4e", -0.0015, 0.0585, 0.1384], ["H", "4e", 0.0339, 0.7042, 0.8294], ["H", "4e", 0.0248, 0.2126, 0.9195], ["H", "4e", 0.0668, 0.5574, 0.1369], ["H", "4e", 0.3136, 0.6665, 0.6677], ["H", "4e", 0.33, 0.0896, 0.9938], ["H", "4e", 0.3394, 0.6605, 0.4283], ["H", "4e", 0.366, 0.5967, -0.0089], ["H", "4e", 0.3892, 0.0466, 0.7713], ["N", "4e", 0.2407, 0.4549, 0.8658], ["N", "4e", 0.267, 0.2375, 0.786], ["N", "4e", 0.4534, 0.6662, 0.0722]], "relaxed_in": "r²SCAN+rVV10", "before_relaxation": {"source": "a measured one from the Crystallography Open Database", "space_group": "P2_1/c", "cell": {"a": 7.067, "b": 10.294, "c": 7.596, "beta": 101.08}, "sites": [["C", "4e", 0.0489, 0.0908, 0.287], ["C", "4e", 0.0629, 0.2409, 0.2931], ["C", "4e", 0.3548, 0.1448, 0.3639], ["C", "4e", 0.3848, 0.1327, 0.8701], ["C", "4e", 0.414, 0.6956, 0.5773], ["H", "4e", 0.0101, 0.0603, 0.1631], ["H", "4e", 0.0202, 0.7191, 0.8109], ["H", "4e", 0.0308, 0.2239, 0.9036], ["H", "4e", 0.0453, 0.56, 0.1431], ["H", "4e", 0.3337, 0.6751, 0.6654], ["H", "4e", 0.3391, 0.0998, 0.9756], ["H", "4e", 0.3481, 0.6659, 0.4587], ["H", "4e", 0.3708, 0.6042, 0.0414], ["H", "4e", 0.3852, 0.0616, 0.7843], ["N", "4e", 0.2453, 0.4561, 0.8666], ["N", "4e", 0.2674, 0.2419, 0.7881], ["N", "4e", 0.4557, 0.6648, 0.0759]]}}, "values": {"formation_energy_eV_per_atom": -0.09, "energy_above_hull_meV_per_atom": 167, "cohesive_energy_eV_per_atom": 4.44, "band_gap_eV": 5.04, "gap_is_direct": false, "least_direct_gap_eV": 5.06, "density_g_per_cm3": 1.48, "volume_Å3_per_atom": 7.33, "magnetic_order": "none", "covalent_groups_of_non_metals_per_formula_unit": {"C5H9N3": 1}, "dimensions_of_bonding": 0, "is_polar": false, "nearest_neighbours_Å": {"H–N": 1.04, "C–H": 1.09, "C–N": 1.3}, "neighbours": {"C1, C2, C4 and C5": "2 H at 1.09 to 1.10 Å (107 to 109° apart), 1 N at 1.45 to 1.48 Å and 1 C at 1.55 Å (N–C–C 100 to 105°)", "C3": "3 N (1 at 1.30, 1 at 1.34 and 1 at 1.39 Å)", "H1, H2, H3, H4, H5, H6, H7 and H9": "1 C at 1.09 to 1.10 Å", "H8": "1 N at 1.04 Å, facing 1 N at 1.83 Å (N–H···N 171°)", "N1": "2 C at 1.30 and 1.48 Å (105° apart)", "N2": "3 C (1 at 1.39, 1 at 1.45 and 1 at 1.46 Å)", "N3": "1 H at 1.04 Å and 2 C at 1.34 and 1.47 Å (C–N–C 110°)"}, "lowest_mixture_of_other_formulas": [{"formula": "NH3", "space_group": "P2_13", "share_of_atoms": 0.706, "formation_energy_eV_per_atom": -0.365, "structure_is_from": "the Materials Project"}, {"formula": "C", "share_of_atoms": 0.294}], "energy_above_that_mixture_meV_per_atom": 167}, "measured": ["Measured at 213 K: a = 7.067 Å, b = 10.294 Å, c = 7.596 Å and β = 101.08° (Cotton et al., Inorganic Chemistry, 2006; COD 4332494). The relaxed volume is 8.1% smaller. In the measured cell, the relaxed fractional coordinates put every atom but H within 0.08 Å of its measured place, and every H within 0.39 Å. A measured place of H is often rough, above all where it was found with X-rays, which hardly see H and put it too near the atom that it is bonded to.", "Measured: volume 7.97 Å³/atom (213 K, diffraction)."], "notes_on_the_results": {"notes": ["DFT reaches this structure both by itself and after a learned potential has taken the relaxation's first steps. No distortion of lower symmetry was looked for, except any that an order of spins or orbitals brings, so the crystal may be unstable against one.", "Its volume ends 8% smaller than in the measured structure from which it began. The calculation leaves out thermal and zero-point expansion.", "The strongest bonds, judged by their lengths, form separate C₅H₉N₃ groups, and the shortest contact between those is H–N at 1.83 Å. Between atoms other than H it is N–N at 2.86 Å.", "Another structure of this formula, in space group P2_12_12_1, made of separate C₅H₉N₃ molecules whose atoms are bonded differently, lies 31 meV per atom below the crystal. That structure has a formation energy of −0.121 eV per atom and 8.0 Å³ per atom, and is listed with 68 atoms in its primitive cell. On its own mesh of k-points, that structure's gap is 4.2 eV in r²SCAN+rVV10.", "The relaxed crystal is itself among the listed phases, and the Materials Project or the COD lists a sample in its space group.", "No moments survive from a start with parallel spins.", "The band gap is indirect, from a point near k = (0.17, 0, 0.32) to Γ. The least direct gap lies at Γ. Here k is in the reciprocal axes of the conventional cell."]}, "run_times": {"relaxation_and_ground_state": ["The learned potential PET-MAD, first guess at the structure, which DFT may not use (68 atoms): 32 s on 4 vCPUs (AMD EPYC).", "r²SCAN+rVV10 single point, 2 runs (68 atoms, 20 k-points, spin-polarised): 11 s each on 16 vCPUs (AMD EPYC).", "r²SCAN+rVV10 relaxation, 4 runs (68 atoms): from 12 s (12 k-points, 6 steps) to 31 s (20 k-points, 13 steps) on 16 vCPUs (AMD EPYC), summing to 77 s.", "r²SCAN+rVV10 single point with band energies, 3 runs (68 atoms, 24 k-points): from 9 s (bands at 17 k-points) to 19 s (bands at 70 k-points) on 16 vCPUs (AMD EPYC), summing to 37 s.", "Together these used 38 vCPU-minutes."]}}